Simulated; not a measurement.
{"material": "amorphous SiO₂/largely crystalline HfO₂ with an oxide layer of 50% Ge and 50% V, at 3.6×10¹⁴ cations/cm²", "family": "thinner and thicker dipole layers between amorphous silica and largely crystalline hafnia", "design": {"dopant": "V", "codopant": "Ge", "share": 50, "cations": 4}, "added_cations_1e14_per_cm2": {"Ge": 1.81, "V": 1.81}, "method": "Learned potentials made this structure. NEP89 quenched the two films, and PET-MAD relaxed them, and then, with every mass set to 25 u, melted the middle of the stack at 5000 K, held it at 3200 K for 4.5 ps, cooled it to 1400 K in 9 ps and then to 100 K, and relaxed it. r²SCAN at 500 eV (PAW, Γ point, dipole correction) then relaxed it for up to 12 steps, towards 0.12 eV/Å. Atoms tagged 0 stayed where the potentials put them, and those tagged 2 moved as one body. The undoped stacks' and crystalline oxides' values were calculated beforehand in the DFT code, with the same PAW files. A threshold shift is the vacuum step of a blank, which is the same stack with a layer of HfO₂, less this stack's. The blank's layer has as many cations as this one. What HSE06 adds to the blank is taken from a blank with eight. No cell was tested for whether bonds still join the silica to the hafnia.", "check_against_measurements": "At this dose the method failed its check. With La, Al and Y, mean shifts from the blank were 0.165 V off, where predicting no shift gives 0.166, though the three came out in the measured order. From the stack with no layer, which wasn't the check's zero, they were 0.05 V off. The measured values were interpolated or scaled from other doses, and the other elements and quantities are unchecked at this one. No measured shift was compared for Ge. No measured shift was compared for V.", "limits": "There is no silicon channel, gate metal or fixed charge, and the layer was put at the interface by hand. The potentials have no explicit long-range electrostatics. PET-MAD's energies favour large dipoles more than r²SCAN's do, so it probably exaggerates differences between layers. The slab's free faces can set its gap. The melt's height is fixed by an assumed volume for each oxide, which the added thickness mostly repeats.", "note": "This is one small glass. Its step scatters from glass to glass by 0.6 to 1.2 V, depending on the layer, so only the mean of many is a prediction. A state's shares are as the DFT code divides it among the atoms, and another division would give other shares.", "zero_of_the_shifts": "The blank only adds HfO₂ to HfO₂, which should shift nothing, yet its vacuum step lies 0.21 ± 0.05 V from that of the stack with no layer, for an unknown cause. So the zero of these shifts is unsure by about that much, and those from the blank were mostly more negative than the measured ones. This layer's mean shift is negative from the blank and positive from the stack with no layer, so the calculation doesn't show which way it moves a threshold.", "threshold_shift_of_all_cells_V": {"mean": -0.14, "standard_error": 0.072, "cells": 121, "mean_from_the_stack_with_no_layer": 0.063}, "r2SCAN": {"vacuum_step_hafnia_less_silica_eV": -1.923, "slab_gap_eV": 2.264, "highest_filled_state_shares": {"O": 0.95, "Si": 0.01, "Hf": 0.03, "Ge": 0.0, "V": 0.0}, "lowest_empty_state_shares": {"O": 0.24, "Si": 0.0, "Hf": 0.04, "Ge": 0.0, "V": 0.72}, "threshold_shift_V": 1.631, "largest_force_left_eV_per_angstrom": 0.068, "dopants": {"Ge": {"effective_coordination_number": 3.99, "oxygen_bond_angstrom": 1.752, "share_of_its_oxygens_on_Si": 0.14, "share_of_its_oxygens_on_Hf": 0.71}, "V": {"effective_coordination_number": 4.34, "oxygen_bond_angstrom": 1.752, "share_of_its_oxygens_on_Si": 0.0, "share_of_its_oxygens_on_Hf": 1.0}}, "Si_O_Si_bridges": 47, "oxygens_on_one_Si": 2, "O_O_bonds": 0}, "structure_from_the_learned_potentials": {"cell_angstrom": [10.5, 10.5, 28.0], "elements": "O O O O Si O O Si O Si O Si O O O O O Si Si O O Si Si Si O Si O O O Si O O O Si Si O O O Si O Si O O Si O Si O O Si O O O O O Si O O O O O O Si O Si Si O O O Si O O Si O O Hf O O O O O Hf O Hf Hf O O O Hf Hf O Hf Hf O O Hf Hf O O O O O O O O O Hf O O Hf Hf O O O O O O O Hf O O O Hf Hf Hf O Hf Hf O O O Hf O O O Hf O O O Hf O Hf O Hf O Ge O O V O O O O V Ge O O O", "tags": "1110101011001110101010100111111101010000011100000000000110011100111100011122121222121121222221111111221212212122121121211121112222122112211121221111111111111", "positions_angstrom": [[0.657, 6.714, 11.935], [7.86, 8.374, 9.692], [9.706, 2.304, 12.048], [5.884, 2.443, 5.56], [0.626, 2.584, 11.316], [0.564, 1.267, 5.475], [7.035, 1.618, 12.082], [8.22, 1.629, 8.36], [8.297, 5.889, 9.56], [4.324, 5.494, 10.357], [4.979, 0.571, 7.325], [3.121, 4.092, 7.742], [6.621, 9.497, 11.744], [0.549, 8.747, 10.246], [5.571, 4.533, 14.03], [8.508, 2.124, 5.32], [9.116, 8.555, 12.004], [9.2, 8.319, 5.937], [1.504, 8.045, 9.105], [8.0, 7.351, 5.331], [5.716, 0.819, 9.957], [5.835, 0.018, 8.578], [7.673, 8.306, 11.314], [1.862, 1.843, 8.837], [3.276, 1.653, 5.691], [4.328, 7.997, 9.007], [8.351, 2.071, 9.877], [3.532, 4.85, 9.104], [0.906, 4.189, 11.083], [1.504, 5.705, 10.981], [5.791, 4.825, 10.561], [1.409, 6.441, 9.486], [7.012, 6.582, 7.608], [7.31, 5.428, 10.82], [3.934, 6.487, 6.229], [2.958, 8.704, 9.449], [9.583, 1.3, 7.557], [5.411, 6.386, 5.535], [4.66, 1.943, 6.509], [0.157, 7.94, 5.288], [6.974, 6.236, 6.007], [0.924, 9.062, 13.073], [3.141, 1.81, 9.899], [8.219, 2.542, 11.411], [1.915, 0.639, 7.745], [9.534, 1.0, 5.953], [1.792, 3.168, 7.874], [2.84, 7.321, 5.37], [8.152, 7.243, 8.568], [7.395, 0.229, 8.172], [2.162, 9.77, 5.484], [4.149, 7.168, 7.671], [7.429, 4.682, 5.688], [3.195, 5.057, 6.454], [1.643, 8.293, 5.867], [4.42, 0.622, 12.054], [4.812, 7.026, 10.165], [9.048, 9.944, 5.686], [7.467, 2.858, 7.602], [7.192, 6.796, 11.715], [4.045, 3.135, 12.162], [5.977, 0.483, 11.521], [4.41, 3.12, 7.599], [1.981, 0.748, 6.1], [3.367, 1.79, 11.54], [0.59, 1.894, 9.831], [5.522, 8.994, 8.737], [1.832, 1.819, 12.124], [7.337, 3.072, 5.994], [9.196, 7.953, 7.54], [1.437, 8.235, 7.464], [0.219, 8.304, 11.827], [3.615, 0.661, 18.116], [0.487, 8.569, 19.045], [2.191, 0.524, 22.284], [0.439, 6.922, 22.709], [0.499, 0.459, 17.957], [2.195, 9.77, 20.7], [7.967, 0.301, 17.904], [5.692, 9.778, 20.697], [9.19, 0.525, 22.282], [5.692, 7.251, 20.897], [9.274, 4.299, 18.631], [5.691, 0.528, 22.281], [5.323, 9.067, 16.885], [9.339, 2.491, 17.545], [5.691, 2.001, 20.891], [9.889, 5.577, 15.781], [7.442, 8.364, 21.18], [7.442, 4.482, 22.654], [5.691, 5.777, 22.285], [0.443, 3.11, 21.182], [3.943, 4.481, 22.657], [0.546, 3.423, 19.161], [9.536, 9.419, 17.943], [0.632, 2.091, 16.49], [7.514, 5.858, 19.199], [0.08, 3.77, 15.544], [2.213, 3.047, 17.198], [9.984, 9.347, 16.033], [0.442, 4.48, 22.654], [9.192, 7.246, 20.888], [8.4, 5.366, 14.514], [7.445, 6.924, 22.707], [7.421, 2.364, 15.87], [7.442, 3.114, 21.18], [2.192, 7.243, 20.894], [7.298, 8.548, 18.94], [3.94, 8.362, 21.184], [2.101, 4.707, 18.471], [7.442, 9.732, 22.655], [0.44, 9.73, 22.651], [8.23, 4.939, 16.965], [2.192, 1.993, 20.893], [1.312, 0.726, 15.265], [3.917, 8.723, 19.022], [3.939, 6.923, 22.712], [5.474, 4.96, 18.676], [9.193, 1.996, 20.893], [0.24, 5.5, 17.828], [3.625, 7.427, 15.063], [6.992, 4.304, 15.364], [3.941, 3.114, 21.182], [3.956, 7.567, 17.118], [3.846, 6.077, 18.783], [2.102, 9.881, 18.583], [2.191, 5.774, 22.286], [5.691, 4.529, 20.699], [3.941, 1.673, 22.708], [3.943, 9.731, 22.657], [4.164, 2.424, 17.075], [7.44, 1.675, 22.706], [9.189, 9.774, 20.697], [3.99, 3.489, 18.969], [5.467, 10.091, 18.473], [9.192, 4.523, 20.696], [0.441, 1.671, 22.712], [2.654, 4.717, 14.015], [1.145, 9.26, 15.063], [2.291, 8.825, 16.858], [9.191, 5.776, 22.28], [7.41, 3.19, 18.964], [0.442, 8.359, 21.179], [2.194, 4.522, 20.701], [4.076, 3.672, 13.836], [3.086, 5.637, 11.42], [8.886, 7.45, 17.185], [7.452, 7.067, 18.012], [5.947, 6.587, 17.269], [4.052, 2.44, 15.092], [2.746, 5.699, 16.725], [0.86, 6.85, 15.019], [7.63, 1.954, 17.536], [2.481, 6.116, 15.021], [5.492, 4.032, 16.891], [5.852, 1.495, 17.816], [7.985, 4.138, 11.538]]}, "structure_after_r2SCAN": {"cell_angstrom": [10.5, 10.5, 28.0], "elements": "O O O O Si O O Si O Si O Si O O O O O Si Si O O Si Si Si O Si O O O Si O O O Si Si O O O Si O Si O O Si O Si O O Si O O O O O Si O O O O O O Si O Si Si O O O Si O O Si O O Hf O O O O O Hf O Hf Hf O O O Hf Hf O Hf Hf O O Hf Hf O O O O O O O O O Hf O O Hf Hf O O O O O O O Hf O O O Hf Hf Hf O Hf Hf O O O Hf O O O Hf O O O Hf O Hf O Hf O Ge O O V O O O O V Ge O O O", "tags": "1110101011001110101010100111111101010000011100000000000110011100111100011122121222121121222221111111221212212122121121211121112222122112211121221111111111111", "positions_angstrom": [[0.63, 6.748, 11.858], [7.82, 8.378, 9.675], [9.715, 2.323, 12.05], [5.884, 2.443, 5.56], [0.631, 2.608, 11.306], [0.564, 1.267, 5.475], [7.043, 1.637, 12.079], [8.22, 1.629, 8.36], [8.319, 5.902, 9.568], [4.324, 5.491, 10.344], [4.979, 0.571, 7.325], [3.121, 4.092, 7.742], [6.6, 9.514, 11.735], [0.437, 8.727, 10.113], [5.459, 4.779, 13.779], [8.508, 2.124, 5.32], [9.084, 8.549, 11.975], [9.2, 8.319, 5.937], [1.476, 8.019, 9.071], [8.0, 7.351, 5.331], [5.723, 0.836, 9.954], [5.835, 0.018, 8.578], [7.632, 8.313, 11.294], [1.862, 1.843, 8.837], [3.276, 1.653, 5.691], [4.302, 7.993, 9.014], [8.364, 2.08, 9.875], [3.52, 4.84, 9.108], [0.889, 4.208, 11.056], [1.484, 5.718, 10.929], [5.8, 4.829, 10.519], [1.38, 6.412, 9.427], [7.012, 6.582, 7.608], [7.307, 5.437, 10.804], [3.934, 6.487, 6.229], [2.917, 8.657, 9.487], [9.583, 1.3, 7.557], [5.411, 6.386, 5.535], [4.66, 1.943, 6.509], [0.157, 7.94, 5.288], [6.974, 6.236, 6.007], [0.96, 9.19, 12.805], [3.148, 1.774, 9.863], [8.228, 2.552, 11.402], [1.915, 0.639, 7.745], [9.534, 1.0, 5.953], [1.792, 3.168, 7.874], [2.84, 7.321, 5.37], [8.152, 7.243, 8.568], [7.395, 0.229, 8.172], [2.162, 9.77, 5.484], [4.149, 7.168, 7.671], [7.429, 4.682, 5.688], [3.195, 5.057, 6.454], [1.643, 8.293, 5.867], [4.426, 0.681, 12.063], [4.814, 7.02, 10.154], [9.048, 9.944, 5.686], [7.467, 2.858, 7.602], [7.151, 6.805, 11.692], [4.056, 3.221, 11.962], [5.976, 0.508, 11.518], [4.41, 3.12, 7.599], [1.981, 0.748, 6.1], [3.378, 1.819, 11.486], [0.598, 1.893, 9.838], [5.477, 9.011, 8.764], [1.863, 1.888, 12.113], [7.337, 3.072, 5.994], [9.196, 7.953, 7.54], [1.437, 8.235, 7.464], [0.17, 8.327, 11.697], [3.576, 0.834, 17.801], [0.435, 8.77, 18.696], [2.141, 0.712, 21.934], [0.389, 7.11, 22.358], [0.456, 0.655, 17.613], [2.144, 9.958, 20.35], [7.965, 0.468, 17.447], [5.642, 9.966, 20.346], [9.14, 0.713, 21.932], [5.642, 7.438, 20.547], [9.228, 4.482, 18.282], [5.641, 0.715, 21.931], [5.259, 9.244, 16.533], [9.282, 2.688, 17.209], [5.641, 2.188, 20.541], [9.825, 5.792, 15.437], [7.392, 8.552, 20.83], [7.392, 4.67, 22.303], [5.641, 5.965, 21.935], [0.393, 3.298, 20.832], [3.892, 4.669, 22.307], [0.504, 3.6, 18.808], [9.514, 9.599, 17.544], [0.588, 2.301, 16.149], [7.452, 6.058, 18.861], [0.004, 3.979, 15.223], [2.179, 3.241, 16.848], [10.003, 9.515, 15.666], [0.391, 4.668, 22.304], [9.142, 7.434, 20.538], [8.324, 5.598, 14.19], [7.394, 7.112, 22.357], [7.38, 2.576, 15.512], [7.392, 3.302, 20.83], [2.141, 7.431, 20.544], [7.225, 8.714, 18.558], [3.89, 8.55, 20.834], [2.052, 4.891, 18.124], [7.392, 9.92, 22.305], [0.39, 9.917, 22.301], [8.165, 5.172, 16.65], [2.141, 2.181, 20.543], [1.324, 0.923, 14.977], [3.866, 8.897, 18.683], [3.889, 7.111, 22.362], [5.445, 5.137, 18.336], [9.142, 2.184, 20.543], [0.191, 5.684, 17.493], [3.529, 7.623, 14.723], [6.932, 4.533, 15.048], [3.891, 3.301, 20.832], [3.909, 7.739, 16.784], [3.83, 6.264, 18.451], [2.046, 10.076, 18.253], [2.141, 5.961, 21.936], [5.641, 4.716, 20.348], [3.891, 1.861, 22.358], [3.893, 9.919, 22.307], [4.123, 2.576, 16.786], [7.39, 1.862, 22.356], [9.139, 9.961, 20.347], [3.944, 3.671, 18.643], [5.42, 10.242, 18.125], [9.142, 4.711, 20.346], [0.391, 1.859, 22.362], [2.563, 4.791, 13.838], [1.201, 9.454, 14.764], [2.266, 9.003, 16.558], [9.141, 5.964, 21.93], [7.362, 3.37, 18.614], [0.392, 8.547, 20.829], [2.144, 4.71, 20.351], [4.023, 3.823, 13.606], [3.063, 5.688, 11.382], [8.851, 7.636, 16.822], [7.411, 7.229, 17.633], [5.917, 6.746, 16.872], [4.057, 2.553, 14.808], [2.705, 5.894, 16.414], [0.813, 7.03, 14.722], [7.583, 2.124, 17.16], [2.418, 6.282, 14.707], [5.449, 4.182, 16.58], [5.831, 1.648, 17.489], [7.978, 4.146, 11.537]]}, "run_times": ["melt and quench of 2 cells with the learned potential PET-MAD, 64 runs (157 atoms): 1,964 to 4,456 s each on 4 vCPUs (AMD EPYC, Intel Xeon).", "r²SCAN relaxation, 128 runs (157 atoms): 90 to 927 s each on 16 vCPUs (AMD EPYC, Intel Xeon).", "HSE06 single point, 4 runs (157 atoms): 409 to 701 s each on 16 vCPUs (AMD EPYC)."]}